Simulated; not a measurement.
{"formula": "BaTiO3", "space_group": "R3m", "property": "a dopant's or impurity's charge states, levels and formation energy", "of": {"defect": "H on O's site"}, "series": ["Guests on O's site in BaTiO3 (R3m)", "H on O's site in different crystals"], "results": {"r²SCAN": {"method": {"name": "r²SCAN supercell at one k-point, searched from several starting structures in PBEsol, corrected for its size, and set against HSE06's band edges, with the energies of the states that are stable or nearly so from a larger supercell of 130 atoms", "program": "VASP 6.6.1 for the supercells and the alignment of the band edges, and our DFT code for the host's permittivities, gap in HSE06 and competing phases, with our own scripts for the search, the relaxations and the size correction", "known_error": "As it's run here, 16 levels of single donors were 0.12 eV from measured ones on average, or 39% of their mean depth. It gave no value for 4 more, which may be the harder ones. The tests of the method as it's run here weren't blind: the calculation, and our rules for which values count, were refined after results on those cases had been seen, though nothing was fitted to them. With earlier builds and no larger supercell, a blind test missed our pass mark on 20 donors, whose depths were 0.15 eV from measured ones on average (75% of the mean depth). Formation energies were checked only for 8 interstitial 3d metals in Si, and were 0.43 eV (16%) from measured ones on average, and mostly too low.", "formation_energies": "They are VASP's, all lowered by 0.13 eV, which is our DFT code's difference from it on single points at a charge of +1, each with its own elements. That is because VASP's PAW files here are lighter."}, "values": {"host_band_gap_in_HSE06_eV": 3.96, "stable_charges": [1], "further_charges_may_be_stable": true, "transition_levels": [], "formation_energy_with_fermi_level_at_valence_band_top_eV": {"+1": -3.72}, "formation_energy_with_fermi_level_in_mid_gap_eV": -1.74, "growth_for_these_energies": {"favours_the_defect": "most", "chemical_potentials_from_elements_at_0_K_eV": {"H": -0.71, "O": -5.41}, "in_equilibrium_with": ["H₂ gas at 1000 K and 1 bar", "solid Ti₂O from the Materials Project", "solid Ba₂TiO₄ from the Materials Project"]}}, "bader_charges": {"method": "Bader's partition of r²SCAN's density in our DFT code, on VASP's structures and spins, in units of e. They are usually much smaller than formal charges.", "by_the_cell's_charge": {"+1": {"guest": -0.65, "atom_that_it_replaces": -1.29, "nearest_neighbours": [{"element": "Ba", "count": 4, "mean_charge": 1.58, "in_the_perfect_crystal": 1.58}, {"element": "Ti", "count": 2, "mean_charge": 2.24, "in_the_perfect_crystal": 2.3}]}}}, "second_code": {"method": "Our DFT code repeated the stable states in r²SCAN as single points on VASP's structures and spins, with its own PAW files and its own energies of the elements. It then searched each for a lower electronic state, with the spin free and the atoms held. The structures, the band edges, any change in a larger supercell and any hydrogen-like estimate are taken from the first calculation, so those aren't checked. For a localised carrier only the closed shell at its structure was repeated, since its energy is taken from that.", "formation_energy_from_the_elements_in_mid_gap": {"VASP_eV": 3.08, "dft_eV": 2.96, "difference_as_percent": -4.2}, "search_by_charge": {"+1": "It found no state more than 0.05 eV lower."}}}, "HSE06": {"method": {"name": "HSE06 supercell at one k-point, with the atoms relaxed from where r²SCAN left them after a search in PBEsol, and corrected for its size, with r²SCAN's changes of energy in a larger supercell of 130 atoms", "program": "Our DFT code, after the semilocal runs in VASP 6.6.1, with our own scripts for the search, the relaxations and the size correction", "known_error": "As it's run here, 19 levels of single donors were 0.10 eV from measured ones on average, or 32% of their mean depth. It gave no value for 1 more, which may be the harder ones. The tests of the method as it's run here weren't blind: the calculation, and our rules for which values count, were refined after results on those cases had been seen, though nothing was fitted to them. With an earlier build of VASP, no larger supercell and the atoms held, a blind test missed our pass mark on 20 donors, whose depths were 0.13 eV from measured ones on average (59% of the mean depth)."}, "values": {"host_band_gap_eV": 4.16, "stable_charges": null, "transition_levels": [{"charges": "+1/0", "above_valence_band_eV": null, "below_conduction_band_eV": null}]}, "second_code": {"method": "For a random sample, VASP repeated this study in HSE06 with its own PAW files, from the same structures of r²SCAN's, which it relaxed. It shares the host's gap, the step from the supercell's k-point to the valence-band top, the permittivity and r²SCAN's changes in a larger supercell. It tried only the spins that r²SCAN had, and made no search for a lower state.", "formation_energy_from_the_elements_in_mid_gap": {"dft_eV": 2.79, "VASP_eV": 2.9, "difference_as_percent": 4.0}}}, "DD-RSH-CAM": {"method": {"name": "DD-RSH-CAM supercell at one k-point, with the atoms relaxed from where r²SCAN left them after a search in PBEsol, and corrected for its size, with r²SCAN's changes of energy in a larger supercell of 130 atoms", "program": "Our DFT code, after the semilocal runs in VASP 6.6.1, with our own scripts for the search, the relaxations and the size correction", "known_error": "As it's run here, 20 levels of single donors were 0.15 eV from measured ones on average, or 50% of their mean depth, and mostly too deep. The tests of the method as it's run here weren't blind: the calculation, and our rules for which values count, were refined after results on those cases had been seen, though nothing was fitted to them. With an earlier build of VASP, no larger supercell and the atoms held, a blind test missed our pass mark on 17 donors, whose depths were 0.19 eV from measured ones on average (79% of the mean depth)."}, "values": {"host_band_gap_eV": 5.19, "stable_charges": null, "transition_levels": [{"charges": "+1/0", "above_valence_band_eV": null, "below_conduction_band_eV": null}]}, "second_code": {"method": "For a random sample, VASP repeated this study in DD-RSH-CAM with its own PAW files, from the same structures of r²SCAN's, which it relaxed. It shares the host's gap, the step from the supercell's k-point to the valence-band top, the permittivity and r²SCAN's changes in a larger supercell. It tried only the spins that r²SCAN had, and made no search for a lower state."}}}, "agreement": "This defect has settled charges or levels only in r²SCAN, so no other functional confirms them.", "formation_energy_from_the_elements_in_mid_gap": {"about": "The guest comes from its element at 0 K, and any atom that it replaces returns to its own, so no compound limits their chemical potentials. The Fermi level is in the middle of HSE06's gap, and each method has its own lowest charge there. The elements have r²SCAN's structures and magnetic orders in each method, but for weak moments and moves worth under 0.05 eV, and any change that r²SCAN found in a larger supercell is added in each. Unless it's noted otherwise, the r²SCAN and rev-vdW-DF2 values are VASP's, shifted by our DFT code's difference from it on single points in r²SCAN. The HSE06 value comes from the same code and supercells as its levels, with no dispersion forces. The rev-vdW-DF2 value comes from single points in VASP on r²SCAN's structures and spins, at each charge within 0.5 eV of the lowest in r²SCAN. HSE06's and rev-vdW-DF2's formation energies haven't been checked against measurements.", "r²SCAN": {"program": "VASP, shifted towards our DFT code", "charge": 1, "energy_eV": 2.96}, "HSE06": {"program": "our DFT code", "charge": 1, "energy_eV": 2.79, "by_charge_with_fermi_level_at_valence_band_top_eV": {"+1": 0.71}}, "rev-vdW-DF2": {"program": "VASP, shifted towards our DFT code", "charge": 1, "energy_eV": 3.03}, "agreement": {"on_the_sign": "they agree", "spread_eV": 0.24, "spread_as_percent_of_the_mean_size": 8}}, "explaining_quantities": {"about": "These are for the first supercell, and the charges that came out stable, except those whose energy is only an estimate. Each functional relaxes from the last one's structure, and stops once it's predicted to gain under 8 meV more (16 in r²SCAN, after its first step), so distances may be a few hundredths of an Å off its own minimum, or still the last one's. One k-point can split bonds that should be equal, by as much as 6% for a soft centre in a narrow gap, and so a splitting of that size doesn't show a real distortion. A guest's move off its site may be false too. Orbitals are Kohn–Sham ones at the supercell's one k-point, which misses the band edges, and count from that functional's own valence-band top with no correction for the cell's charge, so they aren't transition levels. The nearest atoms needn't all be bonded.", "host_band_edges_on_r²SCAN's_structure_with_the_mean_potentials_aligned": {"r²SCAN": {"valence_band_top_eV": 0.0, "conduction_band_bottom_eV": 2.83}, "HSE06": {"valence_band_top_eV": -0.73, "conduction_band_bottom_eV": 3.23}}, "host_static_permittivity_in_r²SCAN_principal_values": [23.8, 46.5, 46.5], "r²SCAN": {"moments_and_shares": "within VASP's atomic spheres", "nearest_atoms_of_the_replaced_atom_Å": {"Ti": [1.89, 2.14]}, "by_charge": {"+1": {"nearest_atoms_Å": {"Ti": [2.14, 2.2]}, "guest_off_its_site_Å": 0.03, "largest_move_of_a_host_atom_Å": 0.22, "the_cell's_moment_μB": 0, "highest_filled_orbital": {"eV": -0.13, "percent_on_the_guest": 0}, "lowest_empty_orbital": {"eV": 2.78, "percent_on_the_guest": 0}}, "0": {"is_settled": false, "nearest_atoms_Å": {"Ti": [2.07, 2.22]}, "guest_off_its_site_Å": 0.01, "largest_move_of_a_host_atom_Å": 0.19, "percent_of_the_trapped_carrier_on_the_guest": 0}}}, "HSE06": {"moments_and_shares": "Hirshfeld's and Voronoi's, in our DFT code", "nearest_atoms_of_the_replaced_atom_Å": {"Ti": [1.85, 2.19]}, "by_charge": {"+1": {"is_settled": false, "nearest_atoms_Å": {"Ti": [2.12, 2.27]}, "guest_off_its_site_Å": 0.02, "largest_move_of_a_host_atom_Å": 0.27, "the_cell's_moment_μB": 0, "highest_filled_orbital": {"eV": -0.03, "percent_on_the_guest": 31}, "lowest_empty_orbital": {"eV": 4.21, "percent_on_the_guest": 1}}, "0": {"is_settled": false, "nearest_atoms_Å": {"Ti": [2.05, 2.22]}, "guest_off_its_site_Å": 0.05, "largest_move_of_a_host_atom_Å": 0.18, "the_cell's_moment_μB": 1, "moment_on_the_guest_μB": 0.01, "highest_filled_orbital": {"eV": 2.35, "percent_on_the_guest": 3}, "lowest_empty_orbital": {"eV": 4.26, "percent_on_the_guest": 0}}}}, "DD-RSH-CAM": {"moments_and_shares": "Hirshfeld's and Voronoi's, in our DFT code", "nearest_atoms_of_the_replaced_atom_Å": {"Ti": [1.84, 2.2]}, "by_charge": {"+1": {"is_settled": false, "nearest_atoms_Å": {"Ti": [2.12, 2.3]}, "guest_off_its_site_Å": 0.02, "largest_move_of_a_host_atom_Å": 0.29, "the_cell's_moment_μB": 0, "highest_filled_orbital": {"eV": 0.09, "percent_on_the_guest": 38}, "lowest_empty_orbital": {"eV": 5.24, "percent_on_the_guest": 1}}, "0": {"is_settled": false, "nearest_atoms_Å": {"Ti": [2.06, 2.23]}, "guest_off_its_site_Å": 0.06, "largest_move_of_a_host_atom_Å": 0.19, "the_cell's_moment_μB": 1, "moment_on_the_guest_μB": 0.01, "highest_filled_orbital": {"eV": 1.85, "percent_on_the_guest": 2}, "lowest_empty_orbital": {"eV": 5.3, "percent_on_the_guest": 0}}}}}, "structure": {"host": {"relaxed_in": "r²SCAN", "relaxed_by": "our DFT code", "cell": {"a": 5.68, "c": 6.994}, "sites": [["Ba", "3a", 0, 0, 0], ["Ti", "3a", 0, 0, 0.4865], ["O", "9b", 0.1634, 0.8366, 0.3496]], "starting_structure": "a measured one from the Crystallography Open Database"}, "defect_in_r²SCAN": {"supercell_vectors_Å": [[-5.68, 6.558, -4.663], [2.84, 8.198, 4.663], [5.68, 6.558, -4.663]], "the_16_nearest_atoms_from_the_guest_by_charge_Å": {"+1": [["Ti", -1.58, 0.91, 1.14], ["Ti", 1.49, -0.87, -1.37], ["Ba", 1.4, -0.81, 2.25], ["O", -1.4, 2.41, 0.01], ["O", -2.78, 0.02, 0.01], ["O", 1.42, 0.78, -2.29], ["O", 0.03, -1.61, -2.29], ["O", 2.83, 0.01, 0.01], ["Ba", -1.43, -2.45, -0.08], ["O", -1.4, -0.83, 2.32], ["Ba", 1.4, 2.47, -0.08], ["O", 0.02, 1.64, 2.32], ["O", 1.42, -2.46, 0.02], ["Ba", -1.42, 0.83, -2.39], ["O", -0.02, -3.26, 2.33], ["O", -2.83, 1.64, 2.32]], "0, not settled": [["Ti", -1.52, 0.83, 1.15], ["Ti", 1.52, -0.89, -1.36], ["O", -2.76, 0.0, 0.0], ["O", 1.42, 0.76, -2.29], ["O", 0.04, 1.61, 2.3], ["O", 0.04, -1.63, -2.29], ["Ba", 1.45, -0.85, 2.27], ["O", 2.84, -0.02, 0.0], ["Ba", 1.45, 2.44, -0.08], ["O", -1.39, 2.49, -0.06], ["O", 1.42, -2.47, 0.0], ["O", -1.39, -0.88, 2.34], ["Ba", -1.41, -2.49, -0.07], ["Ba", -1.4, 0.8, -2.4], ["O", 2.82, 1.64, 2.33], ["O", -2.84, -1.65, -2.32]]}}}, "notes": {"on all the methods": ["Charges from +1 to −1 were calculated, in a supercell of 60 atoms whose images lie 9.8 Å apart. There, at one mean-value k-point, away from Γ, VASP relaxed 14 defect structures with PBEsol, and then, with r²SCAN, the best at each charge that the defect held. A relaxation stops, often at its first step in the second functional, once it is predicted to gain under 4 meV more in the first or 8 meV in the second (16 after its first step), and that gain is counted. One that runs out of steps may have up to 50 meV left. The size correction (after Kumagai and Oba) uses a static permittivity of 24 to 47 by axis. Of the structures in PBEsol, 4 began from random distortions, at a charge of +1. Where PBEsol left other forms near the best there, the lowest few were relaxed in r²SCAN too. That stage found no clearly lower state that is counted.", "At a charge of −1 the extra electrons spread widely from each of the search's usual starting structures that settled in PBEsol, whose conduction band lies too low. So four distorted starting structures were relaxed again at a k-point where that band lies 0.09 eV higher. None gave a settled structure with those electrons localised in the gap. A DX centre isn't ruled out.", "Only the nearest neighbours are listed, so longer bonds may be left out.", "Every value leaves out spin–orbit coupling, which in r²SCAN hardly changes the host's gap.", "The host was relaxed with its symmetry kept. On a coarser k-mesh that both codes took, VASP's gap with the supercell's PAW files differs from our DFT code's in HSE06 by −0.079 eV (−2.0%), and in DD-RSH-CAM by −0.089 eV (−1.8%). The conduction-band bottom is set by our DFT code's gap, so depths below it from VASP's cells would change by as much against VASP's own.", "DD-RSH-CAM's share of exact exchange comes from the electronic permittivity in r²SCAN, and wasn't made self-consistent. Fitted to the screening in the random-phase approximation on r²SCAN's bands, its inverse range is 1.46 Å⁻¹.", "The search can still miss a lower structure. In 91 settled defects of a random sample, twelve further random starting structures at each charge that they held lowered the least energy at some Fermi level by over 0.1 eV in 11, in r²SCAN's first supercell. The median of those falls was 0.4 eV (17% of the gap), and the largest 1.9 eV. Counting unstable charges too, 27 of 424 states fell by over 0.1 eV. This record's values include no such further random structures.", "To scale any error here, 0.1 eV is 2.5% of this crystal's gap in HSE06. The tests and other runs of ours that the methods' notes cite mostly used earlier builds of the programs."], "on r²SCAN": ["Aligned by the mean electrostatic potential, HSE06's valence-band top lies 0.73 eV below r²SCAN's, and its conduction-band bottom 0.41 eV above r²SCAN's, whose gap is 2.83 eV with the supercell's settings. Unless it is said below, a deep level stays put while those edges move, so its depth changes by that edge's shift.", "With r²SCAN, VASP also relaxed the states that are stable or nearly so in a larger supercell, of 130 atoms whose images lie 12.7 Å apart, and corrected them likewise. That changed their energies by +0.01 eV at +1 and −0.04 eV at 0 with the electron trapped. The results include those changes, while the structures and the relaxation that follows a capture are the first cell's. Any other charge takes the change of the nearest one that was repeated without a trapped carrier. Counting from the valence-band top, the first cell alone gave (+1/0) at 3.64 eV. Not all of that is settled.", "It isn't known whether the defect can turn negative.", "At a charge of +1, it has 2 Ti at 2.14 to 2.20 Å and 4 Ba at 2.78 to 2.90 Å, where O had 2 Ti at 1.87 to 2.16 Å and 4 Ba at 2.78 to 2.93 Å. At a charge of 0 the defect has the localised electron. 56% of its orbital is on one Ti, with 25% in all on three more Ti nearby. The first Ti's 5 bonds to O, of 1.87 to 2.12 Å, change by between −0.04 and +0.17 Å, and its bond to H, of 2.14 Å, shortens by 0.07 Å.", "The following capture's numbers are only for information, and aren't settled, since the energy of one of its two charges isn't. At a charge of 0 the defect can capture a hole from the valence-band top, which frees 3.59 eV. The atoms then move, by 1.5 amu^½ Å in mass-weighted distance, and give 0.62 eV to phonons, so the emission peaks at 2.97 eV. Of that relaxation, 0.29 eV is the correction for the cell's size, mostly for the ions' polarisation beyond it. The motion and its forces are only those within the cell. By the forces that set off that motion, the phonons' mean energy is 72 meV, and so the Huang–Rhys factor is 8.7. That makes the band 0.50 eV wide at half its height in the cold, and 0.53 eV at 300 K. The two states' parabolas cross 3.5 eV up, which is the classical barrier to capture without light. Any error in HSE06's gap passes into these energies.", "An electron traps itself beside it by 0.37 eV, and in the perfect crystal by 0.26 eV, so the defect hardly binds it, and the energy and levels at a charge of 0 aren't counted.", "These numbers aren't settled, and are only for information. With the Fermi level at the valence-band top, the formation energy came out at −0.13 eV at a charge of 0. A localised carrier's energy is from an orbital of the distorted cell without it, and moves with its band edge from r²SCAN to HSE06. Counted from the valence-band top, the runs put the level (+1/0) at 3.59 eV.", "H₂ and O₂ are taken as no richer than at 1000 K and 1 bar, and all else is at 0 K. With the Fermi level less than 3.72 eV above the valence-band top its energy is below zero, so it would form until it had pushed the Fermi level back.", "In such a compound of Ti, HSE06's gap may be too wide as well as too narrow, and the levels' depths err with it. The edges' error also passes into the formation energies of charged states, and of those with a shallow or localised carrier.", "The chemical potentials rest on energies at 0 K in r²SCAN, by our DFT code, of the elements, the host and any competing phases, each relaxed within its symmetry and searched for lower magnetic states in small cells. Those phases were picked from lists of known and predicted crystals by earlier calculations and learned potentials' estimates, so one may have been missed. Unmeasured cells that seem to be only the host with a little of the guest weren't counted."], "on HSE06": ["Our DFT code then relaxed the perfect cell and two of the defect's structures in HSE06, on the same lattice. The perfect cell's atoms moved by up to 0.04 Å, which gained 0.23 eV, and the defect's structures were given the same moves beforehand. The valence-band top and the gap of 4.16 eV are HSE06's by our DFT code for the crystal's own cell, whose atoms were relaxed likewise, but on a k-mesh and with its symmetry kept. That widened the gap by 0.20 eV.", "The study in r²SCAN has these doubts. An electron traps itself beside it by 0.37 eV, and in the perfect crystal by 0.26 eV, so the defect hardly binds it, and the energy and levels at a charge of 0 aren't counted. The hybrid started only from its structures, so a level beside a charge of 0 isn't settled here either.", "At each structure's end our DFT code searched for a lower electronic state, with the net spin free. The atoms were held in that search, so it can miss a state that is lower only once they have moved. For the states that count it found none more than 0.03 eV lower.", "With r²SCAN, VASP also relaxed the states that are stable or nearly so in a larger supercell, of 130 atoms whose images lie 12.7 Å apart, and corrected them likewise. That changed their energies by +0.01 eV at +1 and −0.04 eV at 0. HSE06 wasn't run in that cell, and its energies at those charges are given the same changes. Any other charge takes the change of the nearest one that was repeated without a trapped carrier. Where its own electron is spread and not trapped, that state takes the change of the one without it.", "As the Fermi level rises through the gap, the defect's charge seems to go from +1 to 0. (+1/0) isn't settled, and came out 3.50 eV above the valence-band top and 0.66 eV below the conduction-band bottom. No negative state was found to be stable in the gap (but no starting structure put a second electron into the first one's distortion).", "Counting from the valence-band top, the study from r²SCAN's energies, in HSE06's gap of 3.96 eV on r²SCAN's structure, has (+1/0) at 3.59 eV. That study's energy at a charge of 0 isn't plain r²SCAN's, whose self-interaction tends to spread a carrier. The trapped electron's energy is taken from its orbital, as calculated in the same structure without that carrier. Not all of that study's levels are settled.", "At a charge of +1, it has 2 Ti at 2.12 to 2.27 Å and 4 Ba at 2.76 to 2.92 Å, where O had 2 Ti at 1.83 to 2.21 Å and 4 Ba at 2.75 to 2.96 Å. At a charge of 0, with one unpaired electron and 78% of the atoms' spin on one Ti, it has 2 Ti at 2.05 to 2.22 Å and 4 Ba at 2.81 to 2.90 Å, where O had 2 Ti at 1.83 to 2.21 Å and 4 Ba at 2.75 to 2.96 Å.", "The defect's own relaxation in HSE06 gained 0.04 eV at +1 and 0.10 eV at 0. With self-interaction taken out, the study in r²SCAN traps an electron 0.37 eV from the conduction-band bottom, at a charge of 0. Methods can differ by half an eV or more on such a carrier, even on one structure.", "The following capture's numbers are only for information, and aren't settled, since its level isn't. At a charge of 0 the defect can capture a hole from the valence-band top, which frees 3.50 eV. The atoms then move, by 1.9 amu^½ Å in mass-weighted distance, and give 1.25 eV to phonons, so the emission peaks at 2.25 eV. Of that relaxation, 0.37 eV is the correction for the cell's size, mostly for the ions' polarisation beyond it. The motion and its forces are only those within the cell. By the forces that set off that motion, the phonons' mean energy is 80 meV, and so the Huang–Rhys factor is 16. That makes the band 0.74 eV wide at half its height in the cold, and 0.78 eV at 300 K. The two states' parabolas cross 1.0 eV up, which is the classical barrier to capture without light. Any error in HSE06's gap passes into these energies.", "In such a compound of Ti, HSE06's gap may be too wide as well as too narrow, and the levels' depths err with it."], "on DD-RSH-CAM": ["Our DFT code then relaxed the perfect cell and two of the defect's structures in DD-RSH-CAM, on the same lattice. The perfect cell's atoms moved by up to 0.04 Å, which gained 0.33 eV, and the defect's structures were given the same moves beforehand. The valence-band top and the gap of 5.19 eV are DD-RSH-CAM's by our DFT code for the crystal's own cell, whose atoms were relaxed likewise, but on a k-mesh and with its symmetry kept. That widened the gap by 0.26 eV. DD-RSH-CAM's share of exact exchange falls from 100% at short range to 19% at long range, which is the inverse of the crystal's electronic permittivity, and is half way between at 0.3 Å. Where a band edge is made of d levels whose shell isn't full, DD-RSH-CAM's gap can be far too wide: by 1 to 3 eV in the monoxides from MnO to NiO (Liu et al., 2020, J. Phys.: Condens. Matter 32, 015502). In our tests it is 0.7 eV too wide in TiO₂, whose shell is empty, and in LiCoO₂, whose cobalt has no moment, it is 6.5 eV where HSE06 gives 4.2.", "The study in r²SCAN has these doubts. An electron traps itself beside it by 0.37 eV, and in the perfect crystal by 0.26 eV, so the defect hardly binds it, and the energy and levels at a charge of 0 aren't counted. The hybrid started only from its structures, so a level beside a charge of 0 isn't settled here either.", "At each structure's end our DFT code searched for a lower electronic state, with the net spin free. The atoms were held in that search, so it can miss a state that is lower only once they have moved. For the states that count it found none more than 0.03 eV lower.", "With r²SCAN, VASP also relaxed the states that are stable or nearly so in a larger supercell, of 130 atoms whose images lie 12.7 Å apart, and corrected them likewise. That changed their energies by +0.01 eV at +1 and −0.04 eV at 0. DD-RSH-CAM wasn't run in that cell, and its energies at those charges are given the same changes. Any other charge takes the change of the nearest one that was repeated without a trapped carrier. Where its own electron is spread and not trapped, that state takes the change of the one without it.", "As the Fermi level rises through the gap, the defect's charge seems to go from +1 to 0. (+1/0) isn't settled, and came out 3.83 eV above the valence-band top and 1.36 eV below the conduction-band bottom. No negative state was found to be stable in the gap (but no starting structure put a second electron into the first one's distortion).", "Counting from the valence-band top, the study from r²SCAN's energies, in HSE06's gap of 4.0 eV, has (+1/0) at 3.59 eV. That puts (+1/0) 0.37 eV below HSE06's conduction-band bottom. That study's energy at a charge of 0 isn't plain r²SCAN's, whose self-interaction tends to spread a carrier. The trapped electron's energy is taken from its orbital, as calculated in the same structure without that carrier. Not all of that study's levels are settled.", "At a charge of +1, it has 2 Ti at 2.12 to 2.30 Å and 4 Ba at 2.75 to 2.92 Å, where O had 2 Ti at 1.82 to 2.22 Å and 4 Ba at 2.75 to 2.96 Å. At a charge of 0, with one unpaired electron and 82% of the atoms' spin on one Ti, it has 2 Ti at 2.06 to 2.23 Å and 4 Ba at 2.82 to 2.91 Å, where O had 2 Ti at 1.82 to 2.22 Å and 4 Ba at 2.75 to 2.96 Å.", "The defect's own relaxation in DD-RSH-CAM gained 0.06 eV at +1 and 0.19 eV at 0. With self-interaction taken out, the study in r²SCAN traps an electron 0.37 eV from the conduction-band bottom, at a charge of 0. Methods can differ by half an eV or more on such a carrier, even on one structure.", "The following capture's numbers are only for information, and aren't settled, since its level isn't. At a charge of 0 the defect can capture a hole from the valence-band top, which frees 3.83 eV. The atoms then move, by 2.1 amu^½ Å in mass-weighted distance, and give 1.40 eV to phonons, so the emission peaks at 2.44 eV. Of that relaxation, 0.39 eV is the correction for the cell's size, mostly for the ions' polarisation beyond it. The motion and its forces are only those within the cell. By the forces that set off that motion, the phonons' mean energy is 82 meV, and so the Huang–Rhys factor is 17. That makes the band 0.80 eV wide at half its height in the cold, and 0.83 eV at 300 K. The two states' parabolas cross 1.1 eV up, which is the classical barrier to capture without light. Any error in DD-RSH-CAM's gap passes into these energies."]}, "run_times": ["HSE06 single point, with a search for lower states, in our DFT code, 2 runs (60 atoms): 220 to 258 s each on 8 vCPUs (AMD EPYC, Intel Xeon).", "HSE06 relaxation, with a search for lower states, in our DFT code, 3 runs (60 atoms): 246 to 1,283 s each on 8 vCPUs (AMD EPYC, Intel Xeon).", "HSE06 band edges of the host in our DFT code (5 atoms): 7 s on 16 vCPUs (AMD EPYC).", "HSE06 relaxation of the host's own cell in our DFT code (5 atoms): 13 s on 8 vCPUs (AMD EPYC).", "HSE06 band edges of the host in our DFT code (5 atoms): 16 s on 8 vCPUs (Intel Xeon).", "DD-RSH-CAM single point, with a search for lower states, in our DFT code, 2 runs (60 atoms): 280 to 510 s each on 8 vCPUs (AMD EPYC, Intel Xeon).", "DD-RSH-CAM relaxation, with a search for lower states, in our DFT code, 3 runs (60 atoms): 950 to 3,664 s each on 8 vCPUs (Intel Xeon).", "DD-RSH-CAM band edges of the host in our DFT code (5 atoms): 13 s on 16 vCPUs (AMD EPYC).", "DD-RSH-CAM relaxation of the host's own cell in our DFT code (5 atoms): 23 s on 8 vCPUs (AMD EPYC).", "DD-RSH-CAM band edges of the host in our DFT code (5 atoms): 83 s on 8 vCPUs (Intel Xeon).", "HSE06 single point of a reference in our DFT code, 2 runs (2 atoms): 5 to 10 s each on 8 vCPUs (AMD EPYC).", "r²SCAN single point, with a search for lower states, in our DFT code, 3 runs (60 atoms): 83 to 92 s each on 8 vCPUs (Intel Xeon).", "r²SCAN single point of a reference in our DFT code, 2 runs (2 atoms): 4 to 9 s each on 8 vCPUs (AMD EPYC)."]}